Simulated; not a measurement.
{"formula": "Ti3AlC", "space_group": "Pm-3m", "property": "Bader charges", "method": {"name": "r²SCAN, with Bader's analysis of the density", "program": "our DFT code", "known_error": "In our tests on over 100 crystals, our DFT code's and VASP's mean charges of an element differed by 0.01 e in the median, and by about 0.3 e at most, in perchlorates, where our DFT code's match a calculation with all the electrons."}, "notes": ["A Bader charge is not an oxidation state: in a salt it's usually smaller, and in an alloy it also counts how the atoms share the space.", "Our own script averages the atoms' charges, and gives any maximum of the density on a bond between two like atoms of a non-metal or metalloid to those atoms.", "Electrons between the atoms, as in an electride, count as an atom's unless the density has a maximum there."], "structure": {"cell": {"a": 4.167}, "sites": [["Ti", "3c", 0, 0.5, 0.5], ["Al", "1a", 0, 0, 0], ["C", "1b", 0.5, 0.5, 0.5]], "relaxed_in": "r²SCAN", "starting_structure": "a calculated one from the Materials Project"}, "values": {"mean_charges_e": {"Ti": 1.25, "Al": -1.37, "C": -2.4}, "mean_basin_volumes_Å3": {"Ti": 11.2, "Al": 24.7, "C": 14.0}}, "ground_state": {"method": "r²SCAN", "program": "our DFT code", "energy_above_hull_meV_per_atom": 0, "magnetic_order": "none"}, "run_times": {"this_property": ["Our DFT code, r²SCAN single point with Bader charges (5 atoms, 1,372 k-points): 6 s on 4 vCPUs (AMD EPYC)."]}}